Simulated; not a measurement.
{"formula": "Ca3PdN", "space_group": "Pmma", "property": "Bader charges", "method": {"name": "r²SCAN, with Bader's analysis of the density", "program": "our DFT code", "known_error": "In our tests on over 100 crystals, our DFT code's and VASP's mean charges of an element differed by 0.01 e in the median, and by about 0.3 e at most, in perchlorates, where our DFT code's match a calculation with all the electrons."}, "notes": ["Sites are numbered by element in the order of the structure's list, and are given only where an element's atoms differ by 0.05 e or more.", "A Bader charge is not an oxidation state: in a salt it's usually smaller, and in an alloy it also counts how the atoms share the space.", "Our own script averages the atoms' charges, and gives any maximum of the density on a bond between two like atoms of a non-metal or metalloid to those atoms.", "Electrons between the atoms, as in an electride, count as an atom's unless the density has a maximum there."], "caution": "The crystal's structure or ground state is in some doubt; see the notes after the results.", "structure": {"cell": {"a": 4.808, "b": 4.782, "c": 9.517}, "sites": [["Ca", "2e", 0.25, 0, 0.1145], ["Ca", "2e", 0.25, 0, 0.6162], ["Ca", "2f", 0.25, 0.5, 0.3227], ["Pd", "2f", 0.25, 0.5, 0.9165], ["N", "2e", 0.25, 0, 0.3567]], "relaxed_in": "r²SCAN", "starting_structure": "a calculated one from the Alexandria database"}, "values": {"mean_charges_e": {"Ca": 1.28, "Pd": -1.76, "N": -2.09}, "charges_of_unlike_sites_e": {"Ca1": 1.3, "Ca2": 1.35, "Ca3": 1.2}, "mean_basin_volumes_Å3": {"Ca": 15.9, "Pd": 40.6, "N": 21.1}}, "ground_state": {"method": "r²SCAN", "program": "our DFT code", "energy_above_hull_meV_per_atom": 115, "magnetic_order": "ferromagnetic", "kind_of_order_is_decided_in_this_method": false}, "notes_on_the_results": {"notes": ["The remaining notes are on the crystal's structure and ground state.", "The magnetic order is undecided, since no order with opposed spins was tried. DFT often gives a metal weak moments that the real one lacks, so this one's may not be real."]}, "run_times": {"this_property": ["Our DFT code, r²SCAN single point with Bader charges (10 atoms, 450 k-points, spin-polarised): 50 s on 16 vCPUs (Intel Xeon)."]}}